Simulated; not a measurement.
{"formula": "Pd4Zn2GaSn", "space_group": "P4/mmm", "property": "optical response and colour of a metal", "method": {"name": "r²SCAN", "program": "dft", "known_error": "In our tests on 21 metals, its reflectance near 633 nm missed the measured one by 4 percentage points in the median, but by 19 to 28 in copper, TiN and AuAl₂, and in an earlier test by 38 in VN."}, "notes": ["The spectrum is that of independent particles, without local fields or spin–orbit coupling. The free electrons' damping isn't calculated, but taken as 0.1 eV. The transitions between bands are smeared by 0.1 eV, and their lifetimes, which would smooth peaks and dips, are left out.", "A reflectance is a flat surface's at normal incidence, and the colour is that of its mirror reflection in daylight. They and ε are means over polarisations. The film is free-standing and has that mean ε, and the sunlight is AM1.5G. The sphere is far smaller than the wavelength, and a value for a range is a mean over photon energy. The dip is the lowest clear local minimum from 390 to 750 nm, and its place is only rough.", "The lowest plasmon is taken as the first energy at which ε₁ rises through zero with an ε₂ under 2, or under 5 if that zero is sharp. The strongest peak of energy loss can lie far higher. Over 8 eV ε₁ often grazes zero, so the plasmon can be many eV wide, and another zero could have counted. Its energy hasn't been tested against measurement."], "structure": {"cell": {"a": 4.286, "c": 6.559}, "sites": [["Pd", "4i", 0, 0.5, 0.2659], ["Zn", "1a", 0, 0, 0], ["Zn", "1d", 0.5, 0.5, 0.5], ["Ga", "1b", 0, 0, 0.5], ["Sn", "1c", 0.5, 0.5, 0]], "relaxed_in": "r²SCAN", "starting_structure": "a calculated one from the Open Quantum Materials Database"}, "values": {"unscreened_plasma_energy_of_free_electrons_eV": 7.41, "least_unscreened_plasma_energy_over_polarisations_eV": 7.33, "polarisation_of_plasmon_and_onset": "none, as they are those of the mean ε", "lowest_plasmon_eV": 12.84, "interband_onset_eV": null, "reflectance_percent": {"450 nm": 39, "550 nm": 39, "633 nm": 66, "650 nm": 71}, "permittivity_at_633_nm": {"ε1": -6.1, "ε2": 4.6}, "dip_in_reflectance": {"wavelength_nm": 520, "reflectance_percent": 32}, "interband_ε2": {"0.5 eV": 33, "0.75 eV": 12, "1 eV": 5.4, "1.25 eV": 5.4, "1.5 eV": 5.0, "2 eV": 4.0, "3 eV": 8.9, "5 eV": 8.1}, "plasmonic_quality_−ε1/ε2_at_633_nm": 1.3, "colour_CIELAB": {"L*": 72, "a*": 19, "b*": 7, "C*": 21}, "sunlight_absorbed_by_an_opaque_piece_percent": 29, "daylight_through_a_10_nm_film_percent": 56, "width_of_hyperbolic_range_eV": 0.0, "absorption_of_a_small_sphere_in_water_um2_per_um3": {"400 to 700 nm": 30, "700 to 1350 nm": 2.9}, "mean_interband_ε2_from_800_to_2500_nm": 9.6}, "ground_state": {"method": "r²SCAN", "program": "dft", "energy_above_hull_meV_per_atom": 57, "magnetic_order": "none"}, "notes_on_the_results": {"notes": ["The free electrons' plasma energy is 7.41 eV (7.3 across c and 7.6 along c). The mean ε₁ first rises through zero at 2.35 eV, but with an ε₂ of 5.9 that is too damped to count as a plasmon. The lowest zero that is sharp, or has little loss, is the plasmon at 12.84 eV.", "Up to 8 eV, the mean ε₂ of the transitions between bands has local peaks of 8.9 at 2.9 eV and 8.2 at 4.9 eV. It is already over 1 at 0.3 eV, the lowest energy that is looked at, so no onset is given. A clear window, in which it stays under 1 just above the plasmon, is looked for only where the plasmon lies under 5 eV.", "At 633 nm, depending on the polarisation, it reflects 64% across c and 70% along c, a contrast of 6 points.", "Between 0.5 and 5 eV, a small sphere of it in water absorbs with its most prominent peak at 2.10 eV, where its cross-section for each volume is 44 μm² per μm³ and ε is −3.0 + 4.6i for the polarisation that absorbs most. The sphere's plasmon needs ε₁ near −3.5 and a small ε₂.", "From 2.68 eV to 4.08 eV, ε₁ is negative for one polarisation and positive for another, and that is the widest of several such stretches. But to count as hyperbolic it has to be larger in size than ε₂ in both, and no such range is 0.05 eV wide. Within that stretch it comes nearest at 3.12 eV, where ε is 1.3 + 8.6i across c and −1.5 + 9.7i along c."]}, "run_times": {"this_property": ["r²SCAN single point with independent-particle optics (8 atoms, 490 k-points, 245-point k-mesh for the optics, 122 bands, k·p interpolation between the k-points): 97 s on 4 vCPUs (Intel Xeon)."]}}